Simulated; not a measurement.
{"material": "amorphous Si₄₆C₃₀H₂₄ at 1.806 g/cm³", "family": "covalent amorphous films", "design": {"base": "Si", "second": "C", "second_percent": 30, "third": "H", "third_percent": 24, "fourth": null, "fourth_percent": 0, "packing": 77}, "nominal_atomic_percent": {"C": 30.0, "H": 24.0, "Si": 46.0}, "method": "One cell of this glass, which learned potentials quenched from the melt and DFT then relaxed. One cell's values scatter about the glass's. Springs hindered gas molecules from forming while it was hot, and where there is Si they also hinder any O from bonding to C or H. The density is an input. So fast a quench leaves far more dangling bonds than a real film has, and the composition may really crystallise or unmix. VASP then calculated the cells in r²SCAN+rVV10 at one k-point, without spin. A cell counts as relaxed if no force is over 0.15 eV/Å. A learned potential proposes how the ions follow a strain or a field, and directions in which it slides are pinned. That can leave one cell's modulus a fifth too high. The moduli are Voigt's averages, an upper bound. Neighbours are counted within 0.4 Å of the sum of their covalent radii but not across four-membered rings, and their means are over the atoms other than hydrogen. The mean bond length averages each kind of bond's median, and leaves out bonds to hydrogen. The formation energy is from the elements' crystals and molecules, whose runs had their own cutoff and k-meshes, with no correction. The electrons' responses are plain r²SCAN's. The spectrum is of independent electrons on a finer mesh, with the empty bands raised by HSE06's shift. The index is at 633 nm, from ε∞ in a finite field, with that spectrum's dispersion. A defect's absorption can pull a cell's index below √ε∞.", "check_against_measurements": {"summary": "Against measurements on deposited films, at their measured densities, this method's mean error, and its root-mean-square error in a change, were: Young's modulus 15% high and 31% (9 cases, and 4 with no value); index 31% high and 76% (10 cases, and 7 with no value); dielectric constant κ 4% low and 23% (13 cases, and 1 with no value). Over amorphous materials of all sorts, they were 1% high and 2% for 50 bond lengths, and 1% high and 13% for 53 coordination numbers. The index did no better than predicting no change. No formation energy or thermal conductivity was compared.", "properties": {"Young's modulus": {"bar": "missed, with an error in a change of 31%, against a bar of 22% and 143% for predicting no change", "least_change_taken_as_resolved": "37%"}, "dielectric constant κ": {"bar": "missed, with an error in a change of 23%, against a bar of 15% and 40% for predicting no change", "least_change_taken_as_resolved": "27%"}, "mean bond length": {"bar": "missed, with an error in a change of 2.7% among films, against a bar of 2% and 22% for predicting no change", "least_change_taken_as_resolved": "4%"}, "mean coordination number": {"bar": "missed, with an error in a change of 13% (15% among films), against a bar of 10% and 69% for predicting no change", "least_change_taken_as_resolved": "17%"}}, "failed": {"refractive index": "an error in a change of 76%, against a bar of 3.5% and 18% for predicting no change"}}, "caution": "Some of these results are doubtful; see the notes after them.", "atoms_in_the_cell": {"C": 35, "H": 28, "Si": 53}, "density_g_per_cm3": 1.806, "youngs_modulus_gpa": 82.661, "mean_coordination": 3.909, "mean_bond_length_angstrom": 1.975, "formation_energy_ev_per_atom": 0.17, "pressure_gpa": -2.771, "bulk_modulus_gpa": 41.994, "shear_modulus_gpa": 35.267, "hse06_gap_between_levels_at_gamma_ev": 0.303, "failures": ["It gave no response to a field. Its gap in r²SCAN is under 0.25 eV, which is too narrow for a finite field."], "structure_from_the_learned_potential": {"cubic_cell_side_angstrom": 12.122, "positions_angstrom": {"C": [[1.032, 10.241, 5.839], [7.436, 9.416, 6.369], [2.519, 0.3, 7.225], [7.264, 7.766, 3.715], [4.14, 10.298, 6.718], [4.917, 0.997, 5.741], [9.628, 9.054, 2.249], [11.58, 11.63, 7.804], [5.564, 10.35, 4.3], [4.946, 7.45, 5.377], [10.419, 10.215, 5.101], [2.852, 8.944, 3.933], [9.535, 7.393, 5.076], [0.229, 7.683, 4.684], [5.538, 5.081, 3.507], [4.799, 7.842, 2.114], [6.972, 2.87, 5.057], [1.21, 0.993, 9.514], [11.912, 7.474, 0.614], [2.674, 6.172, 3.884], [6.884, 10.342, 1.649], [0.399, 10.046, 2.746], [9.779, 11.796, 2.379], [1.822, 9.82, 8.797], [0.384, 1.086, 2.695], [4.176, 10.739, 1.503], [11.331, 8.505, 7.531], [9.758, 6.293, 2.14], [2.422, 7.793, 6.958], [4.158, 4.221, 5.955], [2.838, 11.827, 3.995], [5.598, 0.923, 3.075], [8.032, 0.16, 5.057], [1.739, 9.78, 12.048], [2.769, 2.851, 3.826]], "H": [[0.981, 5.894, 10.778], [5.367, 8.998, 11.703], [0.894, 1.729, 12.104], [10.675, 9.937, 9.786], [4.388, 8.578, 8.895], [5.177, 0.227, 8.415], [8.192, 5.035, 7.441], [11.173, 2.284, 8.269], [9.568, 7.007, 9.042], [7.48, 11.082, 8.578], [2.778, 1.774, 1.404], [1.224, 3.6, 1.663], [9.124, 10.545, 12.087], [0.553, 4.505, 4.452], [11.582, 11.999, 0.34], [10.498, 1.953, 0.943], [11.66, 4.7, 1.009], [7.821, 8.765, 9.098], [3.04, 2.102, 11.211], [10.557, 0.802, 10.076], [11.45, 5.795, 8.146], [5.798, 2.88, 7.57], [9.535, 3.607, 2.428], [5.95, 0.482, 0.339], [7.603, 1.516, 7.438], [3.694, 2.007, 8.965], [9.494, 2.259, 6.221], [8.138, 10.086, 3.924]], "Si": [[0.792, 6.222, 3.837], [0.985, 8.949, 7.251], [3.123, 7.581, 5.173], [5.606, 6.98, 3.525], [2.398, 1.874, 8.242], [11.606, 5.955, 1.8], [8.732, 10.474, 1.398], [3.889, 10.381, 3.391], [11.024, 7.084, 8.76], [10.699, 10.279, 3.159], [5.493, 9.321, 5.834], [2.551, 11.278, 0.608], [11.511, 1.015, 8.961], [11.681, 11.422, 5.895], [8.713, 4.838, 2.535], [3.899, 1.247, 4.092], [10.093, 7.777, 1.006], [1.089, 9.214, 4.273], [8.109, 9.824, 8.089], [0.217, 7.172, 10.855], [6.957, 2.222, 3.224], [3.393, 9.139, 7.95], [6.136, 0.012, 4.639], [4.938, 5.921, 6.604], [5.681, 11.856, 1.596], [10.912, 8.292, 5.631], [7.226, 5.803, 6.604], [2.883, 6.191, 7.803], [10.552, 10.076, 8.29], [5.424, 2.782, 6.137], [1.237, 3.124, 5.016], [11.094, 0.7, 1.477], [2.553, 11.237, 5.767], [1.492, 9.087, 10.476], [5.267, 9.249, 1.038], [7.872, 7.727, 5.581], [1.754, 2.378, 2.294], [1.02, 8.789, 1.308], [6.784, 9.484, 3.255], [11.655, 1.346, 4.407], [1.953, 1.089, 11.267], [3.764, 4.569, 4.124], [3.0, 7.695, 2.556], [8.592, 10.552, 5.369], [1.345, 11.581, 8.414], [8.108, 1.755, 6.065], [9.097, 7.581, 3.354], [1.43, 11.659, 2.658], [7.153, 4.638, 4.509], [2.449, 3.947, 6.89], [4.365, 12.089, 7.205], [6.507, 4.267, 2.055], [9.067, 0.907, 3.585]]}}, "structure_relaxed_by_dft": {"cubic_cell_side_angstrom": 12.122, "positions_angstrom": {"C": [[1.029, 10.232, 5.82], [7.431, 9.411, 6.349], [2.495, 0.294, 7.202], [7.254, 7.795, 3.706], [4.123, 10.306, 6.707], [4.9, 1.007, 5.771], [9.623, 9.081, 2.218], [11.576, 11.607, 7.796], [5.559, 10.373, 4.314], [4.955, 7.44, 5.363], [10.411, 10.195, 5.09], [2.863, 8.953, 3.909], [9.525, 7.375, 5.048], [0.231, 7.672, 4.652], [5.536, 5.083, 3.496], [4.809, 7.844, 2.098], [6.977, 2.873, 5.104], [1.199, 0.985, 9.496], [11.929, 7.455, 0.593], [2.68, 6.17, 3.847], [6.87, 10.362, 1.655], [0.402, 10.054, 2.735], [9.768, 11.807, 2.385], [1.82, 9.8, 8.784], [0.363, 1.103, 2.68], [4.17, 10.762, 1.496], [11.341, 8.475, 7.501], [9.76, 6.304, 2.097], [2.447, 7.789, 6.921], [4.138, 4.229, 5.941], [2.828, 11.833, 3.987], [5.595, 0.946, 3.103], [8.028, 0.17, 5.089], [1.731, 9.793, 12.05], [2.761, 2.854, 3.824]], "H": [[1.09, 5.925, 10.83], [5.378, 9.036, 11.685], [0.896, 1.753, 12.087], [10.702, 9.885, 9.771], [4.444, 8.61, 8.869], [5.136, 0.227, 8.452], [8.141, 5.042, 7.415], [11.103, 2.263, 8.299], [9.643, 6.864, 8.99], [7.468, 10.978, 8.644], [2.754, 1.76, 1.382], [1.243, 3.627, 1.661], [9.08, 10.607, 12.063], [0.533, 4.511, 4.4], [11.586, 11.931, 0.354], [10.507, 1.914, 0.851], [11.634, 4.66, 0.981], [7.893, 8.644, 9.012], [3.053, 2.085, 11.19], [10.552, 0.74, 10.098], [11.578, 5.757, 8.086], [5.776, 2.924, 7.594], [9.616, 3.655, 2.55], [5.958, 0.516, 0.361], [7.51, 1.482, 7.484], [3.67, 2.012, 8.926], [9.463, 2.244, 6.33], [8.145, 10.149, 3.882]], "Si": [[0.81, 6.214, 3.823], [0.997, 8.926, 7.229], [3.128, 7.592, 5.156], [5.598, 7.001, 3.526], [2.369, 1.889, 8.204], [11.644, 5.908, 1.786], [8.709, 10.518, 1.384], [3.894, 10.399, 3.387], [11.097, 7.023, 8.713], [10.705, 10.293, 3.157], [5.483, 9.324, 5.837], [2.545, 11.306, 0.599], [11.487, 0.99, 8.968], [11.677, 11.401, 5.893], [8.736, 4.852, 2.555], [3.888, 1.253, 4.116], [10.217, 7.793, 1.128], [1.101, 9.214, 4.252], [8.134, 9.775, 8.073], [0.266, 7.163, 10.813], [6.979, 2.215, 3.287], [3.4, 9.132, 7.941], [6.116, 0.025, 4.673], [4.864, 5.918, 6.655], [5.672, 11.882, 1.613], [10.903, 8.287, 5.606], [7.155, 5.839, 6.626], [2.861, 6.244, 8.011], [10.565, 10.043, 8.278], [5.396, 2.799, 6.161], [1.246, 3.14, 5.04], [11.088, 0.683, 1.45], [2.555, 11.223, 5.759], [1.473, 9.112, 10.467], [5.266, 9.271, 1.028], [7.857, 7.729, 5.559], [1.749, 2.387, 2.288], [1.049, 8.776, 1.308], [6.777, 9.524, 3.275], [11.649, 1.357, 4.406], [1.942, 1.099, 11.242], [3.749, 4.567, 4.12], [3.014, 7.686, 2.54], [8.577, 10.547, 5.342], [1.341, 11.566, 8.394], [8.079, 1.738, 6.137], [9.066, 7.606, 3.339], [1.424, 11.672, 2.647], [7.114, 4.64, 4.557], [2.424, 4.022, 6.921], [4.336, 12.087, 7.227], [6.555, 4.259, 2.111], [9.083, 0.917, 3.625]]}}, "notes_on_the_results": {"known_limit": "A later test found that the cells of amorphous Si₄₆C₃₀H₂₄ at 1.806 g/cm³ (a packing of 77) have partly unmixed. On average, H is 52% of the atoms in a cell's richer half and 9% in the other, where a random mix would give about 31% and 17%. The means over the cells may therefore depend on their size, and needn't be a uniform film's. "}, "run_times": ["melt and quenches on learned NEPs in LAMMPS, and an anneal on PET-MAD-S 1.6, 6 runs (116 to 117 atoms): 3,105 to 3,529 s each on 4 vCPUs (Intel Xeon).", "r²SCAN+rVV10 relaxation in VASP, 5 runs (116 to 117 atoms): 528 to 1,181 s each on 16 vCPUs (AMD EPYC, Intel Xeon).", "r²SCAN response to a field in VASP, with no result, 2 runs: 77 to 131 s each on 16 vCPUs (AMD EPYC).", "r²SCAN+rVV10 elastic constants in VASP, 5 runs (116 to 117 atoms): 975 to 1,885 s each on 16 vCPUs (AMD EPYC, Intel Xeon).", "HSE06 levels in VASP, 4 runs (116 to 117 atoms): 80 to 166 s each on 16 vCPUs (AMD EPYC, Intel Xeon).", "r²SCAN optical spectrum in VASP, 4 runs (116 to 117 atoms): 387 to 829 s each on 16 vCPUs (AMD EPYC).", "r²SCAN response to a field in VASP, 2 runs (117 atoms): 907 to 1,704 s each on 16 vCPUs (AMD EPYC, Intel Xeon).", "r²SCAN response to a field in VASP (again, by damped steps, as the Born charges had missed their sum rule), 2 runs (117 atoms): 4,834 to 7,374 s each on 16 vCPUs (AMD EPYC, Intel Xeon).", "r²SCAN+rVV10 force constants in VASP, 2 runs (117 atoms): 550 to 868 s each on 16 vCPUs (AMD EPYC, Intel Xeon)."]}